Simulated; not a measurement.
{"formula": "Sr2NiCu3Ge4", "space_group": "P-4m2", "property": "relaxed structure and formation energy", "method": {"name": "r²SCAN", "program": "dft", "known_error": "On alloys and other crystals with few anions or none in our tests, it missed measured formation enthalpies by 0.05 eV per atom and volumes by 1.5% on average. Its competing phases and elements may have used any of our builds. Put on one zero, their energies agreed within 0.13 meV per atom in nine of ten, but about one magnetic run in fifty ended in another state."}, "notes": ["A learned potential took the relaxation's first steps, and DFT finished it. No distortion of lower symmetry was looked for, except any that an order of spins or orbitals brings, so the crystal may be unstable against one.", "The hull is built from a list of measured and predicted phases of these elements, in the same method. Most of those were relaxed by a learned potential and then loosely by DFT, which in a few left the potential's cell as it was.", "In our tests the cohesive energies of 22 transition metals missed by 0.4 eV per atom on average, and a compound carries its elements' errors in proportion.", "The states at the Fermi level are averaged over about 0.1 eV.", "A label such as Cu1 counts that element's sites, in the structure's order.", "The formation energy is relative to fcc Sr (ferromagnetic in r²SCAN, unlike the real metal; the moments lower that metal by about 8 meV per Sr atom), ferromagnetic fcc Ni, fcc Cu and diamond Ge.", "Our list of phases has no other structure of this formula, so none was compared."], "structure": {"cell": {"a": 4.243, "c": 10.085}, "sites": [["Sr", "2g", 0, 0.5, 0.2462], ["Ni", "1a", 0, 0, 0], ["Cu", "1b", 0.5, 0.5, 0], ["Cu", "2g", 0, 0.5, 0.6315], ["Ge", "1c", 0.5, 0.5, 0.5], ["Ge", "1d", 0, 0, 0.5], ["Ge", "2g", 0, 0.5, 0.8826]], "relaxed_in": "r²SCAN", "before_relaxation": {"source": "a calculated one from the Alexandria database", "space_group": "P-4m2", "cell": {"a": 4.292, "c": 10.142}, "sites": [["Sr", "2g", 0, 0.5, 0.2451], ["Ni", "1a", 0, 0, 0], ["Cu", "1b", 0.5, 0.5, 0], ["Cu", "2g", 0, 0.5, 0.6324], ["Ge", "1c", 0.5, 0.5, 0.5], ["Ge", "1d", 0, 0, 0.5], ["Ge", "2g", 0, 0.5, 0.8822]]}}, "values": {"formation_energy_eV_per_atom": -0.381, "energy_above_hull_meV_per_atom": 52, "cohesive_energy_eV_per_atom": 3.93, "band_gap_eV": 0.0, "states_at_fermi_level_per_eV_per_atom": 0.44, "unenhanced_sommerfeld_coefficient_mJ_per_K2_per_mol_of_atoms": 1.03, "density_g_per_cm3": 6.54, "volume_Å3_per_atom": 18.16, "magnetic_order": "none", "dimensions_of_bonding": 3, "is_polar": false, "nearest_neighbours_Å": {"Cu–Ge": 2.43, "Ni–Ge": 2.43, "Sr–Cu": 3.24}, "neighbours": {"Sr": "6 Cu (4 at 3.24 and 2 at 3.27 Å), 2 Ni at 3.27 Å and 8 Ge (4 at 3.27 and 4 at 3.32 Å) [1 more Ge at 3.67 Å]", "Ni": "4 Ge at 2.43 Å, 4 Cu at 3.00 Å and 4 Sr at 3.27 Å", "Cu1": "4 Ge at 2.43 Å, 4 Ni at 3.00 Å and 4 Sr at 3.27 Å", "Cu2": "5 Ge (4 at 2.50 and 1 at 2.53 Å) and 4 Sr at 3.24 Å", "Ge1 and Ge2": "4 Cu at 2.50 Å, 4 Ge at 3.00 Å and 4 Sr at 3.32 Å [distorted cuboctahedron]", "Ge3": "2 Ni at 2.43 Å, 3 Cu (2 at 2.43 and 1 at 2.53 Å) and 4 Sr at 3.27 Å [1 more Sr at 3.67 Å]"}, "lowest_mixture_of_other_formulas": [{"formula": "SrCu2Ge2", "space_group": "I4/mmm", "share_of_atoms": 0.7, "formation_energy_eV_per_atom": -0.403, "structure_is_from": "the Materials Project"}, {"formula": "SrNi5Ge3", "space_group": "Cmcm", "share_of_atoms": 0.18, "formation_energy_eV_per_atom": -0.428, "structure_is_from": "Alexandria"}, {"formula": "Sr2CuGe3", "space_group": "Fmmm", "share_of_atoms": 0.12, "formation_energy_eV_per_atom": -0.617, "structure_is_from": "Alexandria"}], "energy_above_that_mixture_meV_per_atom": 52}, "notes_on_the_results": {"notes": ["No lower state came from starting with parallel or opposed spins."]}, "run_times": {"relaxation_and_ground_state": ["The learned potential PET-OMat, first guess at the structure, which DFT may not use (10 atoms): 10 s on 4 vCPUs (AMD EPYC).", "r²SCAN single point, 9 runs (10 atoms): from 14 s (192 k-points, light settings) to 26 s (192 k-points, spin-polarised, light settings) on 4 vCPUs (AMD EPYC), summing to 2.8 min.", "r²SCAN single point, 3 runs (20 atoms, spin-polarised, light settings): from 18 s (100 k-points) to 25 s (128 k-points) on 16 vCPUs (AMD EPYC), summing to 62 s.", "r²SCAN relaxation (10 atoms, 196 k-points, 4 steps): 24 s on 4 vCPUs (AMD EPYC).", "r²SCAN relaxation (10 atoms, 486 k-points, 4 steps): 13 s on 16 vCPUs (AMD EPYC).", "r²SCAN single point with band energies (10 atoms, 256 k-points, bands at 126 k-points): 14 s on 16 vCPUs (AMD EPYC).", "Together these used 37 vCPU-minutes."]}}